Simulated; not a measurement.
{"formula": "YPt5Sb", "space_group": "P4/mmm", "property": "optical response and colour of a metal", "method": {"name": "r²SCAN", "program": "dft", "known_error": "In our tests on 21 metals, its reflectance near 633 nm missed the measured one by 4 percentage points in the median, but by 19 to 28 in copper, TiN and AuAl₂, and in an earlier test by 38 in VN."}, "notes": ["The spectrum is that of independent particles, without local fields or spin–orbit coupling. The free electrons' damping isn't calculated, but taken as 0.1 eV. The transitions between bands are smeared by 0.1 eV, and their lifetimes, which would smooth peaks and dips, are left out.", "A reflectance is a flat surface's at normal incidence, and the colour is that of its mirror reflection in daylight. They and ε are means over polarisations. The film is free-standing and has that mean ε, and the sunlight is AM1.5G. The sphere is far smaller than the wavelength, and a value for a range is a mean over photon energy.", "The lowest plasmon is taken as the first energy at which ε₁ rises through zero with an ε₂ under 2, or under 5 if that zero is sharp. The strongest peak of energy loss can lie far higher. Over 8 eV ε₁ often grazes zero, so the plasmon can be many eV wide, and another zero could have counted. Its energy hasn't been tested against measurement."], "structure": {"cell": {"a": 4.105, "c": 7.527}, "sites": [["Y", "1a", 0, 0, 0], ["Pt", "1c", 0.5, 0.5, 0], ["Pt", "4i", 0, 0.5, 0.2722], ["Sb", "1d", 0.5, 0.5, 0.5]], "relaxed_in": "r²SCAN", "starting_structure": "a guess, made by putting other elements into another crystal's structure, and relaxing or resizing it with learned potentials"}, "values": {"unscreened_plasma_energy_of_free_electrons_eV": 2.86, "least_unscreened_plasma_energy_over_polarisations_eV": 2.59, "polarisation_of_plasmon_and_onset": "along c", "lowest_plasmon_eV": 12.46, "interband_onset_eV": null, "reflectance_percent": {"450 nm": 61, "550 nm": 67, "633 nm": 62, "650 nm": 62}, "permittivity_at_633_nm": {"ε1": 4.3, "ε2": 38}, "interband_ε2": {"0.5 eV": 34, "0.75 eV": 27, "1 eV": 23, "1.25 eV": 31, "1.5 eV": 47, "2 eV": 39, "3 eV": 15, "5 eV": 7.7}, "colour_CIELAB": {"L*": 85, "a*": -3, "b*": 4, "C*": 5}, "sunlight_absorbed_by_an_opaque_piece_percent": 40, "daylight_through_a_10_nm_film_percent": 12, "width_of_hyperbolic_range_eV": 0.0, "absorption_of_a_small_sphere_in_water_um2_per_um3": {"400 to 700 nm": 11, "700 to 1350 nm": 2.3}, "mean_interband_ε2_from_800_to_2500_nm": 32}, "ground_state": {"method": "r²SCAN", "program": "dft", "energy_above_hull_meV_per_atom": 0, "magnetic_order": "none"}, "notes_on_the_results": {"notes": ["The free electrons' plasma energy is 2.86 eV (2.6 across c and 3.3 along c). The plasmon is given for light polarised along c, where the crystal conducts best. That polarisation's ε₁ first rises through zero at 0.39 eV, but with an ε₂ of 30 that is too damped to count as a plasmon. The lowest zero that is sharp, or has little loss, is the plasmon at 12.46 eV.", "Up to 8 eV, the mean ε₂ of the transitions between bands has local peaks of 39 at 0.6 eV and 47 at 1.6 eV. For light polarised along c, the ε₂ of the transitions between bands is already over 1 at 0.3 eV, the lowest energy that is looked at, so no onset is given. A clear window, in which it stays under 1 just above the plasmon, is looked for only where the plasmon lies under 5 eV.", "At 633 nm, depending on the polarisation, it reflects 61% across c and 65% along c, a contrast of 4 points.", "The absorption of a small sphere of it in water has no strong, clear peak between 0.5 and 5 eV, but rises to 62 μm² per μm³ by 5 eV. The sphere's plasmon needs ε₁ near −3.5 and a small ε₂.", "From 4.38 eV to 4.60 eV, ε₁ is negative for one polarisation and positive for another, and that is the widest of several such stretches. But to count as hyperbolic it has to be larger in size than ε₂ in both, and no such range is 0.05 eV wide. Within that stretch it comes nearest at 4.44 eV, where ε is −1.4 + 9.3i across c and 0.59 + 7.0i along c."]}, "run_times": {"this_property": ["r²SCAN single point with independent-particle optics (7 atoms, 486 k-points, 68 empty bands): 22 min on 4 vCPUs (AMD EPYC)."]}}